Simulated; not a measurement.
{"formula": "PaVO4F", "space_group": "C2/m", "property": "relaxed structure and formation energy", "method": {"name": "r²SCAN", "program": "dft", "known_error": "On compounds of Pa to Cm in our tests, with or without rVV10, it missed over 50 measured formation enthalpies by 0.07 to 0.08 eV per atom and 147 volumes by 2.2% on average. Its competing phases and elements may have used any of our builds. Put on one zero, their energies agreed within 0.13 meV per atom in nine of ten, but about one magnetic run in fifty ended in another state."}, "notes": ["A learned potential took the relaxation's first steps, and DFT finished it. No distortion of lower symmetry was looked for, except any that an order of spins or orbitals brings, so the crystal may be unstable against one.", "The values with spin–orbit coupling rest on a further run, with no atom moved and the spins started along c. All the others leave it out. With Pa to Cm we haven't tested the coupling's effect on the formation energy against measurement, and it can differ much between functionals and between programs.", "The hull is built from a list of measured and predicted phases of these elements, in the same method. Most of those were relaxed by a learned potential and then loosely by DFT, which in a few left the potential's cell as it was.", "In our tests the cohesive energies of 22 transition metals missed by 0.4 eV per atom on average, and a compound carries its elements' errors in proportion.", "In our tests the cohesive energies of Th to Cm missed by up to 1 eV per atom.", "A label such as O1 counts that element's sites, in the structure's order.", "Our list of phases has no other structure of this formula, so none was compared.", "Few compounds of Pa have been made, so a missing competing phase is likelier than usual.", "Protactinium has no stable isotope, so this crystal is radioactive.", "r²SCAN can choose the wrong magnetic order, or give one to a crystal that really has none."], "caution": "Some of these results are doubtful; see the notes after them.", "structure": {"cell": {"a": 9.545, "b": 6.883, "c": 6.808, "beta": 107.46}, "sites": [["Pa", "4i", 0.2204, 0, 0.1101], ["V", "4i", 0.3536, 0, 0.6996], ["O", "4i", 0.2505, 0, 0.4477], ["O", "4i", 0.4575, 0, 0.236], ["O", "8j", 0.2042, 0.311, 0.1487], ["F", "4i", 0.0176, 0, 0.8309]], "relaxed_in": "r²SCAN", "before_relaxation": {"source": "a calculated one from the Alexandria database", "space_group": "C2/m", "cell": {"a": 9.654, "b": 6.913, "c": 6.916, "beta": 107.53}, "sites": [["Pa", "4i", 0.2198, 0, 0.1117], ["V", "4i", 0.3541, 0, 0.6978], ["O", "4i", 0.2489, 0, 0.4432], ["O", "4i", 0.4543, 0, 0.2339], ["O", "8j", 0.205, 0.3102, 0.1471], ["F", "4i", 0.0184, 0, 0.8332]]}}, "values": {"formation_energy_eV_per_atom": -3.312, "energy_above_hull_meV_per_atom": 62, "cohesive_energy_eV_per_atom": 6.64, "band_gap_eV": 0.55, "gap_is_direct": false, "least_direct_gap_eV": 0.63, "density_g_per_cm3": 5.68, "volume_Å3_per_atom": 15.24, "magnetic_order": "antiferromagnetic", "kind_of_order_is_decided_in_this_method": true, "net_moment_μB_per_formula_unit": 0.0, "formation_energy_with_spin_orbit_eV_per_atom": -3.326, "band_gap_with_spin_orbit_eV": 0.5, "dimensions_of_bonding": 3, "is_polar": false, "nearest_neighbours_Å": {"V–O": 1.7, "Pa–O": 2.17, "Pa–F": 2.27}, "neighbours": {"Pa": "6 O (3 at 2.17, 1 at 2.23 and 2 at 2.46 Å) and 2 F at 2.27 and 2.42 Å", "V": "4 O (1 at 1.70, 1 at 1.72 and 2 at 1.85 Å) [VO₄ tetrahedron, angles 90 to 120°]", "O1": "1 V at 1.70 Å and 1 Pa at 2.23 Å", "O2": "1 V at 1.72 Å and 1 Pa at 2.17 Å", "O3": "1 V at 1.85 Å and 2 Pa at 2.17 and 2.46 Å", "F": "2 Pa at 2.27 and 2.42 Å (118° apart)"}, "shortest_distances_of_other_pairs_Å": {"Pa–V": 3.4, "Pa–Pa": 3.86}, "lowest_mixture_of_other_formulas": [{"formula": "PaO2F", "space_group": "P2_1/m", "share_of_atoms": 0.476, "formation_energy_eV_per_atom": -3.927, "structure_is_from": "our own calculations"}, {"formula": "V6O11F", "space_group": "Amm2", "share_of_atoms": 0.286, "formation_energy_eV_per_atom": -2.708, "structure_is_from": "the Materials Project"}, {"formula": "V6O13", "space_group": "C2/m", "share_of_atoms": 0.151, "formation_energy_eV_per_atom": -2.591, "structure_is_from": "the Materials Project"}, {"formula": "Pa3O7F", "space_group": "Cmmm", "share_of_atoms": 0.087, "formation_energy_eV_per_atom": -3.89, "structure_is_from": "Alexandria"}], "energy_above_that_mixture_meV_per_atom": 62}, "notes_on_the_results": {"notes": ["Through its 6 O and 2 F, Pa shares edges with 3 Pa and 1 V, and corners with 4 V. Through its 4 O, V shares an edge with 1 Pa, and corners with 4 Pa.", "The formation energy is relative to tetragonal Pa, bcc V, O₂ molecules and F₂ molecules.", "The band gap is indirect, from a point near k = (0.01, 0.55, 0.47) to Γ. The least direct gap lies at a point near k = (0, 0.46, 0). Here k is in the reciprocal axes of the conventional cell.", "Spin–orbit coupling changes the gap by at most a third, and on average narrows the direct gaps by under a third of the least one, so the bands are taken not to be inverted by it.", "Without a U, the gap in r²SCAN of a compound with moments on an open d shell can be several times too narrow."]}, "run_times": {"relaxation_and_ground_state": ["The learned potential PET-OMat, first guess at the structure, which DFT may not use (14 atoms): 8 s on 4 vCPUs (Intel Xeon).", "r²SCAN single point, 4 runs (14 atoms): from 9 s (84 k-points, light settings) to 22 s (84 k-points, spin-polarised, light settings) on 4 vCPUs (Intel Xeon), summing to 64 s.", "r²SCAN single point, 17 runs: from 5 s (14 atoms, 108 k-points, spin-polarised, light settings) to 24 s (14 atoms, 192 k-points, spin-polarised) on 16 vCPUs (Intel Xeon), summing to 3.7 min.", "r²SCAN relaxation, 3 runs (14 atoms): from 13 s (192 k-points, 3 steps) to 21 s (84 k-points, spin-polarised, 7 steps) on 16 vCPUs (Intel Xeon), summing to 48 s.", "r²SCAN single point with band energies, 2 runs (14 atoms, 192 k-points, spin-polarised): 34 s (bands at 29 k-points) and 59 s (bands at 173 k-points) on 16 vCPUs (Intel Xeon).", "r²SCAN single point with band energies (14 atoms, 60 k-points, bands at 14 k-points, spin-polarised): 31 s on 4 vCPUs (Intel Xeon).", "r²SCAN+SOC single point with band energies, 2 runs (14 atoms, 60 k-points): 42 s (bands at 14 k-points) and 61 s (with a search for the band edges over many further k-points) on 16 vCPUs (Intel Xeon).", "Together these used 2.2 vCPU-hours."]}}